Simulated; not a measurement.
{"formula": "Rb2ScPuTe4", "space_group": "P2/m", "property": "altermagnetism and spin splitting", "method": {"name": "r²SCAN+rVV10", "program": "dft", "known_error": "Its classing of a given order agreed with a second analysis for all 137 antiferromagnets in our tests, so it is as sure as the calculated order and structure."}, "notes": ["These values belong to the calculated collinear order, which may well not be the real one, and another order would have others.", "The values leave out spin–orbit coupling.", "The remaining notes are on the crystal's structure and ground state.", "A partly filled 5f shell has several states in r²SCAN, and a calculation can end in one that is up to 0.1 eV per atom above the lowest, with another gap and another ranking of the magnetic orders.", "The moments on plutonium are the spins alone, without the orbital moment, which opposes the spin and is usually as large or larger. The real moments on plutonium, and their order, may be quite different, or they may vanish. With five 5f electrons plutonium's real moment is about 1 μB at most, and with six it is zero, so a larger spin here doesn't mean a larger real moment.", "With moments on an open 5f shell, the gap in r²SCAN+rVV10 was typically one to two thirds of HSE06's in our tests, both without spin–orbit coupling, which may narrow them.", "r²SCAN+rVV10 can choose the wrong magnetic order, or give one to a crystal that really has none."], "structure": {"cell": {"a": 7.781, "b": 4.438, "c": 8.755, "beta": 106.86}, "sites": [["Rb", "1a", 0, 0, 0], ["Rb", "1e", 0.5, 0.5, 0], ["Sc", "1f", 0, 0.5, 0.5], ["Pu", "1g", 0.5, 0, 0.5], ["Te", "2m", 0.2167, 0, 0.6937], ["Te", "2n", 0.2503, 0.5, 0.2997]], "relaxed_in": "r²SCAN+rVV10", "starting_structure": "a calculated one from the Alexandria database"}, "values": {"is_altermagnet": false, "largest_spin_moment_within_a_sphere_μB": 4.96}, "ground_state": {"method": "r²SCAN+rVV10", "program": "dft", "energy_above_hull_meV_per_atom": 12, "magnetic_order": "antiferromagnetic"}, "notes_on_the_results": {"notes": ["In the calculated order, spins are opposed in all of the Pu–Pu pairs at 4.44 Å. The real crystal's pattern can be another.", "It isn't an altermagnet, since a translation takes one spin's atoms to the other's, which makes the two spins' bands the same at every k-point. None of the orders that were searched is one."]}}